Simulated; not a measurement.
{"formula": "Ra(OH)Br", "space_group": "Pnma", "property": "spin–orbit splittings at the band edges", "method": {"name": "r²SCAN with spin–orbit coupling", "program": "dft", "known_error": "In our tests on 11 semiconductors with no atom heavier than tellurium, r²SCAN's split-off energies were typically 5% under the measured ones (in Carrier and Wei, arXiv:cond-mat/0403409), while its gaps are usually too narrow, and its spin splittings have had only one test against measurement (Sakano et al., arXiv:1205.3005)."}, "notes": ["The bands, and so the gap, were made self-consistent with spin–orbit coupling, with no atom moved.", "The crystal has an inversion, which with time reversal keeps every level twofold, so no band's spins are split.", "The remaining notes are on the crystal's structure and ground state.", "Nearly all the compounds of Ra from which the hull is built are copies of like elements' compounds, so a missing competing phase is likelier than usual.", "The gap in r²SCAN is typically 20 to 30% too narrow, by our tests.", "With spin–orbit coupling a gap in r²SCAN is usually too narrow, so it needn't be nearer the real one than the gap without."], "caution": "Some of these results are doubtful; see the notes after them.", "values": {"r²SCAN_gap_without_the_coupling_eV": 4.58, "r²SCAN_gap_with_the_coupling_eV": 4.48, "valence_top_at": "Γ", "conduction_bottom_at": "Γ", "valence_spin_splitting_meV": 0, "valence_spin_splitting_coefficient_α_eV_Å": 0, "conduction_spin_splitting_meV": 0, "conduction_spin_splitting_coefficient_α_eV_Å": 0}, "structure": {"cell": {"a": 7.789, "b": 4.531, "c": 10.677}, "sites": [["Ra", "4c", 0.1985, 0.25, 0.0946], ["O", "4c", 0.3616, 0.25, 0.4611], ["H", "4c", 0.2647, 0.25, 0.405], ["Br", "4c", 0.4631, 0.25, 0.8243]], "relaxed_in": "r²SCAN", "starting_structure": "a guess, made by putting other elements into another crystal's structure, with its cell estimated from like compounds, by learned potentials and a fit to DFT's volumes"}, "ground_state": {"method": "r²SCAN", "program": "dft", "energy_above_hull_meV_per_atom": 0, "magnetic_order": "none"}, "notes_on_the_results": {"notes": ["Without the coupling, the valence edge at Γ has three levels within 256 meV. With it, the second pair of levels there lies 169 meV lower than the first, and the third 487 meV lower. The closest fit to one threefold level has a split-off energy of 361 meV. That doesn't count as a value, since without the coupling another level lies only 157 meV beyond them, and may be among those pairs.", "Without the coupling, the conduction edge isn't a threefold level that lies clear of the other bands, so it gets no split-off energy."]}, "run_times": {"this_property": ["r²SCAN+SOC single point with band energies (16 atoms, 45 k-points, with a search for the band edges over many further k-points): 6.2 min on 16 vCPUs (Intel Xeon)."]}}